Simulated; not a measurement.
{"formula": "Ta2CoIrGe2", "space_group": "Pm", "property": "relaxed structure and formation energy", "method": {"name": "r²SCAN", "program": "dft", "known_error": "On alloys and other crystals with few anions or none in our tests, it missed measured formation enthalpies by 0.05 eV per atom and volumes by 1.5% on average. Its competing phases and elements may have used any of our builds. Put on one zero, their energies agreed within 0.13 meV per atom in nine of ten, but about one magnetic run in fifty ended in another state."}, "notes": ["A learned potential took the relaxation's first steps, and DFT finished it. No distortion of lower symmetry was looked for, except any that an order of spins or orbitals brings, so the crystal may be unstable against one.", "The values with spin–orbit coupling rest on a further run, with no atom moved. All the others leave it out.", "The hull is built from a list of measured and predicted phases of these elements, in the same method. Most of those were relaxed by a learned potential and then loosely by DFT, which in a few left the potential's cell as it was.", "In our tests the cohesive energies of 22 transition metals missed by 0.4 eV per atom on average, and a compound carries its elements' errors in proportion.", "A label such as Ta1 counts that element's sites, in the structure's order.", "Our list of phases has no other structure of this formula, so none was compared.", "r²SCAN puts the magnetic metals Cr, Fe and Co too low in energy beside many of their compounds, so one that has been made can seem unstable, most of all where that element is among its competing phases. In our tests, the formation energies of CoSb, Co₂P, Zr₂Co, HfCo₂, FeGe, FeSi and Cr₃Si lay about 0.1 to 0.2 eV per atom above measured ones, but those of Pt's alloys with Cr or Fe (CrPt₃, FePt, FePt₃ and Fe₃Pt) lay about as far below.", "In an intermetallic compound, boride, carbide or silicide of a transition metal, the gap in r²SCAN can be too wide as well as too narrow.", "With spin–orbit coupling a gap in r²SCAN is usually too narrow, so it needn't be nearer the real one than the gap without."], "caution": "Some of these results are doubtful; see the notes after them.", "values": {"formation_energy_eV_per_atom": -0.559, "energy_above_hull_meV_per_atom": 29, "cohesive_energy_eV_per_atom": 6.48, "band_gap_eV": 1.25, "gap_is_direct": false, "least_direct_gap_eV": 1.29, "density_g_per_cm3": 12.69, "volume_Å3_per_atom": 16.54, "magnetic_order": "none", "formation_energy_with_spin_orbit_eV_per_atom": -0.56, "band_gap_with_spin_orbit_eV": 1.08, "least_direct_gap_with_spin_orbit_eV": 1.15, "dimensions_of_bonding": 3, "is_polar": true, "nearest_neighbours_Å": {"Co–Ge": 2.43, "Ta–Co": 2.43, "Ir–Ge": 2.55, "Ta–Ir": 2.55}, "neighbours": {"Ta1": "4 Co (1 at 2.47 and 3 at 2.51 Å) and 6 Ge (1 at 2.83, 3 at 2.85 and 2 at 2.86 Å)", "Ta2, Ta5 and Ta8": "2 Co at 2.46 to 2.48 Å, 2 Ir at 2.57 to 2.62 Å and 6 Ge at 2.77 to 3.11 Å", "Ta3, Ta4 and Ta6": "1 Co at 2.43 to 2.46 Å, 3 Ir at 2.55 to 2.60 Å and 6 Ge at 2.84 to 3.07 Å", "Ta7": "3 Co at 2.50 Å, 1 Ir at 2.56 Å and 6 Ge at 2.82 to 2.98 Å", "Co1, Co2, Co3 and Co4": "4 Ta at 2.43 to 2.51 Å and 4 Ge at 2.43 to 2.52 Å", "Ir1, Ir2, Ir3 and Ir4": "4 Ta at 2.55 to 2.62 Å and 4 Ge at 2.55 to 2.61 Å", "Ge1": "1 Co at 2.48 Å, 3 Ir (2 at 2.56 and 1 at 2.57 Å) and 6 Ta (1 at 2.84, 2 at 2.87 and 3 at 3.04 Å)", "Ge2 and Ge8": "3 Co at 2.49 to 2.52 Å, 1 Ir at 2.60 to 2.61 Å and 6 Ta at 2.82 to 2.93 Å", "Ge3, Ge4 and Ge6": "2 Co at 2.44 to 2.50 Å, 2 Ir at 2.56 to 2.57 Å and 6 Ta at 2.77 to 3.11 Å", "Ge5": "3 Co (1 at 2.43 and 2 at 2.50 Å), 1 Ir at 2.57 Å and 6 Ta at 2.80 to 2.98 Å", "Ge7": "4 Ir (3 at 2.55 and 1 at 2.56 Å) and 6 Ta at 2.95 to 3.02 Å"}, "shortest_distances_of_other_pairs_Å": {"Ge–Ge": 3.95, "Ta–Ta": 3.97}, "lowest_mixture_of_other_formulas": [{"formula": "TaCoGe", "space_group": "F-43m", "share_of_atoms": 0.5, "formation_energy_eV_per_atom": -0.474, "structure_is_from": "Alexandria"}, {"formula": "TaIrGe", "space_group": "F-43m", "share_of_atoms": 0.5, "formation_energy_eV_per_atom": -0.703, "structure_is_from": "Alexandria"}], "energy_above_that_mixture_meV_per_atom": 29}, "structure": {"cell": {"a": 7.158, "b": 4.116, "c": 13.672, "beta": 99.72}, "sites": [["Ta", "1a", 0, 0, 0], ["Ta", "1a", 0.2389, 0, 0.7496], ["Ta", "1a", 0.488, 0, 0.5028], ["Ta", "1a", 0.7456, 0, 0.2417], ["Ta", "1b", 0.0089, 0.5, 0.5052], ["Ta", "1b", 0.2447, 0.5, 0.241], ["Ta", "1b", 0.5026, 0.5, 0.0056], ["Ta", "1b", 0.7635, 0.5, 0.758], ["Co", "1a", 0.1853, 0, 0.5658], ["Co", "1a", 0.688, 0, 0.0612], ["Co", "1a", 0.9407, 0, 0.817], ["Co", "1b", 0.1856, 0.5, 0.0598], ["Ir", "1a", 0.4331, 0, 0.3095], ["Ir", "1b", 0.4377, 0.5, 0.8155], ["Ir", "1b", 0.6877, 0.5, 0.5671], ["Ir", "1b", 0.9359, 0.5, 0.311], ["Ge", "1a", 0.1238, 0, 0.3817], ["Ge", "1a", 0.3704, 0, 0.1169], ["Ge", "1a", 0.6362, 0, 0.8804], ["Ge", "1a", 0.8834, 0, 0.6315], ["Ge", "1b", 0.12, 0.5, 0.8794], ["Ge", "1b", 0.3652, 0.5, 0.6258], ["Ge", "1b", 0.6238, 0.5, 0.3769], ["Ge", "1b", 0.8732, 0.5, 0.1173]], "relaxed_in": "r²SCAN", "before_relaxation": {"source": "a calculated one from the Open Quantum Materials Database", "space_group": "Pm", "cell": {"a": 7.205, "b": 4.143, "c": 13.768, "beta": 99.74}, "sites": [["Ta", "1a", 0, 0, 0], ["Ta", "1a", 0.2394, 0, 0.7497], ["Ta", "1a", 0.4898, 0, 0.5026], ["Ta", "1a", 0.7469, 0, 0.2418], ["Ta", "1b", 0.01, 0.5, 0.505], ["Ta", "1b", 0.2459, 0.5, 0.241], ["Ta", "1b", 0.5024, 0.5, 0.0054], ["Ta", "1b", 0.763, 0.5, 0.7577], ["Co", "1a", 0.1865, 0, 0.5657], ["Co", "1a", 0.6881, 0, 0.0611], ["Co", "1a", 0.9405, 0, 0.8169], ["Co", "1b", 0.1857, 0.5, 0.0597], ["Ir", "1a", 0.4344, 0, 0.3095], ["Ir", "1b", 0.4375, 0.5, 0.8154], ["Ir", "1b", 0.6889, 0.5, 0.5669], ["Ir", "1b", 0.9373, 0.5, 0.3109], ["Ge", "1a", 0.1255, 0, 0.3818], ["Ge", "1a", 0.3706, 0, 0.1167], ["Ge", "1a", 0.6364, 0, 0.8804], ["Ge", "1a", 0.8847, 0, 0.6314], ["Ge", "1b", 0.1193, 0.5, 0.8793], ["Ge", "1b", 0.366, 0.5, 0.6256], ["Ge", "1b", 0.6252, 0.5, 0.3768], ["Ge", "1b", 0.8733, 0.5, 0.1171]]}}, "notes_on_the_results": {"notes": ["The formation energy is relative to bcc Ta, ferromagnetic fcc Co (lower in r²SCAN than its usual form), fcc Ir and diamond Ge.", "No moments survive from a start with parallel spins.", "The band gap is indirect, from Γ to the zone-boundary point k = (0.5, 0.5, 0). The least direct gap lies at Γ. Here k is in the reciprocal axes of the conventional cell.", "Its band edges weren't searched for again with spin–orbit coupling, so its gap with that may be too wide."]}, "run_times": {"relaxation_and_ground_state": ["The learned potential PET-OMat, first guess at the structure, which DFT may not use (24 atoms): 10 s on 4 vCPUs (AMD EPYC).", "r²SCAN single point, 2 runs (24 atoms): 20 s (30 k-points, spin-polarised) and 24 s (96 k-points) on 16 vCPUs (AMD EPYC).", "r²SCAN single point (24 atoms, 18 k-points): 23 s on 4 vCPUs (AMD EPYC).", "r²SCAN relaxation (24 atoms, 30 k-points, 5 steps): 20 s on 16 vCPUs (AMD EPYC).", "r²SCAN single point with band energies, 2 runs (24 atoms, 30 k-points): 19 s (bands at 16 k-points) and 36 s (bands at 68 k-points) on 16 vCPUs (AMD EPYC).", "r²SCAN+SOC single point with band energies (24 atoms, 18 k-points, bands at 10 k-points): 42 s on 16 vCPUs (AMD EPYC).", "Together these used 45 vCPU-minutes."]}}